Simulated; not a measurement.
{"formula": "Zr4TiGa3", "space_group": "Pmm2", "property": "optical response and colour of a metal", "method": {"name": "r²SCAN", "program": "dft", "known_error": "In our tests on 21 metals, its reflectance near 633 nm missed the measured one by 4 percentage points in the median, but by 19 to 28 in copper, TiN and AuAl₂, and in an earlier test by 38 in VN."}, "notes": ["The spectrum is that of independent particles, without local fields or spin–orbit coupling. The free electrons' damping isn't calculated, but taken as 0.1 eV. The transitions between bands are smeared by 0.1 eV, and their lifetimes, which would smooth peaks and dips, are left out.", "A reflectance is a flat surface's at normal incidence, and the colour is that of its mirror reflection in daylight. They and ε are means over polarisations. The film is free-standing and has that mean ε, and the sunlight is AM1.5G. The sphere is far smaller than the wavelength, and a value for a range is a mean over photon energy.", "The lowest plasmon is taken as the first energy at which ε₁ rises through zero with an ε₂ under 2, or under 5 if that zero is sharp. The strongest peak of energy loss can lie far higher. Over 8 eV ε₁ often grazes zero, so the plasmon can be many eV wide, and another zero could have counted. Its energy hasn't been tested against measurement."], "structure": {"cell": {"a": 3.757, "b": 3.973, "c": 10.513}, "sites": [["Zr", "1a", 0, 0, 0], ["Zr", "1b", 0, 0.5, 0.2942], ["Zr", "1c", 0.5, 0, 0.4924], ["Zr", "1d", 0.5, 0.5, 0.7992], ["Ti", "1a", 0, 0, 0.7188], ["Ga", "1b", 0, 0.5, 0.5635], ["Ga", "1c", 0.5, 0, 0.2244], ["Ga", "1d", 0.5, 0.5, 0.0743]], "relaxed_in": "r²SCAN", "starting_structure": "a calculated one from the Alexandria database"}, "values": {"unscreened_plasma_energy_of_free_electrons_eV": 2.95, "least_unscreened_plasma_energy_over_polarisations_eV": 1.73, "polarisation_of_plasmon_and_onset": "along a", "lowest_plasmon_eV": 16.12, "interband_onset_eV": null, "reflectance_percent": {"450 nm": 50, "550 nm": 52, "633 nm": 55, "650 nm": 55}, "permittivity_at_633_nm": {"ε1": 0.04, "ε2": 22}, "interband_ε2": {"0.5 eV": 59, "0.75 eV": 30, "1 eV": 27, "1.25 eV": 30, "1.5 eV": 25, "2 eV": 21, "3 eV": 12, "5 eV": 8.3}, "colour_CIELAB": {"L*": 77, "a*": 2, "b*": 3, "C*": 3}, "sunlight_absorbed_by_an_opaque_piece_percent": 45, "daylight_through_a_10_nm_film_percent": 25, "width_of_hyperbolic_range_eV": 0.0, "absorption_of_a_small_sphere_in_water_um2_per_um3": {"400 to 700 nm": 16, "700 to 1350 nm": 5.0}, "mean_interband_ε2_from_800_to_2500_nm": 31}, "ground_state": {"method": "r²SCAN", "program": "dft", "energy_above_hull_meV_per_atom": 112, "magnetic_order": "none"}, "notes_on_the_results": {"notes": ["The free electrons' plasma energy is 2.95 eV (3.6 along a, 3.2 along b and 1.7 along c). The plasmon is given for light polarised along a, where the crystal conducts best. That polarisation's ε₁ first rises through zero at 0.96 eV, but with an ε₂ of 23 that is too damped to count as a plasmon. The lowest zero that is sharp, or has little loss, is the plasmon at 16.12 eV.", "For light polarised along a, the ε₂ of the transitions between bands is already over 1 at 0.3 eV, the lowest energy that is looked at, so no onset is given. A clear window, in which it stays under 1 just above the plasmon, is looked for only where the plasmon lies under 5 eV.", "At 633 nm, by axis, ε is −1.6 + 20i along a, 2.4 + 21i along b and −0.70 + 24i along c. Depending on the polarisation, it reflects 55% along a, 53% along b and 57% along c, a contrast of 4 points.", "The absorption of a small sphere of it in water has no strong, clear peak between 0.5 and 5 eV, but rises to 61 μm² per μm³ by 5 eV. The sphere's plasmon needs ε₁ near −3.5 and a small ε₂.", "From 1.86 eV to 2.79 eV, ε₁ is negative for one polarisation and positive for another, and that is the widest of several such stretches. But to count as hyperbolic it has to be larger in size than ε₂ in both, and no such range is 0.05 eV wide. Within that stretch it comes nearest at 2.45 eV, where ε is 2.8 + 14i along a, 0.53 + 16i along b and −2.9 + 15i along c."]}, "run_times": {"this_property": ["r²SCAN single point with independent-particle optics (8 atoms, 378 k-points, 189-point k-mesh for the optics, 122 bands, k·p interpolation between the k-points): 84 s on 4 vCPUs (Intel Xeon)."]}}